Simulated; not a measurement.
{"formula": "Ca2PuIr2", "space_group": "Immm", "property": "Bader charges", "method": {"name": "r²SCAN, with Bader's analysis of the density", "program": "our DFT code", "known_error": "In our tests on over 100 crystals, our DFT code's and VASP's mean charges of an element differed by 0.01 e in the median, and by about 0.3 e at most, in perchlorates, where our DFT code's match a calculation with all the electrons."}, "notes": ["A Bader charge is not an oxidation state: in a salt it's usually smaller, and in an alloy it also counts how the atoms share the space.", "Our own script averages the atoms' charges, and gives any maximum of the density on a bond between two like atoms of a non-metal or metalloid to those atoms.", "Electrons between the atoms, as in an electride, count as an atom's unless the density has a maximum there.", "The values leave out spin–orbit coupling.", "The remaining notes are on the crystal's structure and ground state.", "A partly filled 5f shell has several states in r²SCAN, and a calculation can end in one that is up to 0.1 eV per atom above the lowest, with another gap and another ranking of the magnetic orders. In our tests, r²SCAN's volumes for metals with moments on plutonium ran from 6% too small to 10% too large.", "The ground state's moments on plutonium are the spins alone, without the orbital moments that spin–orbit coupling brings. The real moments on plutonium, and their order, may be quite different, and in many such metals they vanish.", "DFT can miss strong correlation in the 5f bands of plutonium, so the real states at the Fermi level may be quite different.", "r²SCAN can give a metal moments that are too large, or that the real one lacks, and can choose the wrong order."], "structure": {"cell": {"a": 4.26, "b": 5.856, "c": 9.343}, "sites": [["Ca", "4i", 0, 0, 0.3004], ["Pu", "2b", 0, 0.5, 0.5], ["Ir", "4g", 0, 0.2787, 0]], "relaxed_in": "r²SCAN", "starting_structure": "a calculated one from the Alexandria database"}, "values": {"mean_charges_e": {"Ca": 1.33, "Pu": 0.75, "Ir": -1.71}, "mean_basin_volumes_Å3": {"Ca": 14.2, "Pu": 24.8, "Ir": 31.7}}, "ground_state": {"method": "r²SCAN", "program": "our DFT code", "energy_above_hull_meV_per_atom": 0, "magnetic_order": "antiferromagnetic"}, "run_times": {"this_property": ["Our DFT code, r²SCAN single point with Bader charges (10 atoms, 384 k-points, spin-polarised): 43 s on 16 vCPUs (Intel Xeon)."]}}